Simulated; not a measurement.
{"formula": "LiMnVO4", "space_group": "Cmcm", "property": "magnetocrystalline anisotropy and orbital moments", "method": {"name": "r²SCAN with spin–orbit coupling, in the projected form, by second variation, without the spins' canting", "program": "dft", "known_error": "On insulators with first-row d³ or high-spin d⁵ ions in our tests, it missed the measured anisotropy by up to 0.35 meV per magnetic atom. On eight of those in the DFT code, second variation missed by up to 0.13 meV, which was half of that crystal's measured value, and gave the wrong sign for one with a tiny anisotropy. r²SCAN has no unique form for spins that can tilt. On 60 random magnets with small cells, in the DFT code but with older PAW data and coarser k-meshes, the spin–orbit part in its multicollinear form, which we trust less, differed from the projected form's by a median of 21%, and had the other sign for 6."}, "notes": ["Spin–orbit coupling is added to the collinear state by second variation. In r²SCAN the spin moments within atomic spheres are Mn ±4.13 μB. This calculation leaves out the U, so its moments and gap differ from the ground state's. Without spin–orbit coupling, and on a rough k-mesh, the gap is about 2.0 eV.", "The anisotropy is for 0 K, and includes the dipolar energy.", "The remaining notes are on the crystal's structure and ground state.", "In our tests on oxides of divalent Mn or Ni, the gap in r²SCAN with a U was mostly too narrow, by up to 1.8 eV.", "r²SCAN+U can choose the wrong magnetic order, or give one to a crystal that really has none."], "caution": "Some of these results are doubtful; see the notes after them.", "values": {"anisotropy_constant_MJ_per_m3": 0.0016, "anisotropy_energy_meV_per_magnetic_atom": 0.0008, "hard_axis": "c", "direction_is_clear_of_the_known_error": false}, "structure": {"cell": {"a": 5.781, "b": 8.685, "c": 6.302}, "sites": [["Li", "4c", 0, 0.3383, 0.25], ["Mn", "4a", 0, 0, 0], ["V", "4c", 0, 0.6442, 0.25], ["O", "8f", 0, 0.2445, 0.5296], ["O", "8g", 0.2372, 0.5195, 0.25]], "relaxed_in": "r²SCAN+U (U = 1.7 eV on Mn and 1 eV on V)", "starting_structure": "a measured one from the Crystallography Open Database"}, "ground_state": {"method": "r²SCAN+U", "program": "dft", "energy_above_hull_meV_per_atom": 0, "magnetic_order": "antiferromagnetic"}, "notes_on_the_results": {"notes": ["In the calculated order, spins are opposed in all of the Mn–Mn pairs at 3.15 Å. The real crystal's pattern can be another.", "The easiest direction comes out as b. Spins along a cost 0.0008 meV per magnetic atom more, and along c, the hardest, 0.0910. The barrier between the first two is K = 0.0016 MJ/m³. K is less than semilocal functionals usually miss by in an insulator, so which direction is easier isn't settled.", "In meV per magnetic atom, the energy along a less that along b is made of +0.0063 from spin–orbit coupling in second variation and −0.0056 from the dipolar fields between the atoms (without a sample's shape). Half the change in each element's spin–orbit energy is Li +0.0000, Mn +0.0007, V +0.0063, O −0.0006. That splits what two elements cause together equally between them, and would add up to the first part if second order were exact.", "Orbital moments projected on orthogonalised (Löwdin) atomic orbitals are all under 0.002 μB.", "The dipolar part is summed over the spin density of the run without spin–orbit coupling. It leaves out each atom's field on itself, taking an atom to be all the points that lie nearest to it. With touching spheres as the atoms, it would be −0.0100 meV per magnetic atom, in place of −0.0056.", "In its projected form, r²SCAN sees the spin density only along the direction that is being tested, so a tilt of the spins away from that direction has no exchange field. Symmetry lets the spins cant when they lie along some of these directions. The projected form leaves out the energy of that canting, which can exceed the whole anisotropy, and reverse its sign. Second variation in the multicollinear form, which includes canting but can also give an ion a false anisotropy, above all one of spin ½, would make the whole energy along a less that along b +0.0040 meV per magnetic atom, in place of +0.0008.", "The finest k-mesh has 288 points, with a smearing of 0.05 eV. The directions are compared by their free energies at that smearing. The PAW data and the cutoff, of 594 eV, are the defaults of the DFT code."]}, "run_times": {"this_property": ["r²SCAN single point (28 atoms, 36 k-points, spin-polarised): 36 s on 4 vCPUs (Intel Xeon).", "NumPy and SciPy, dipolar sum over the spin density: 40 s on 4 vCPUs (Intel Xeon).", "r²SCAN single point with force-theorem magnetic anisotropy, continued from the converged state, 2 runs (28 atoms, 36 k-points, 288-point k-mesh for the non-self-consistent bands, spin-polarised): 5.5 to 6.0 min each on 4 vCPUs (Intel Xeon).", "Together these used 51 vCPU-minutes."]}}